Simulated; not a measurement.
{"formula": "K3AlAs2", "space_group": "P-1", "property": "band gap under pressure", "method": {"name": "r²SCAN+rVV10, from cells of slightly less and more volume with the shape and atoms relaxed, at 0 K", "program": "dft", "known_error": "In our tests of r²SCAN on nine mostly stiff crystals without moments, the gap's dE/d ln V was on average 1.0 eV from the measured one and its dE/dP 7 meV per GPa, though a soft crystal's error per GPa can be many times that."}, "caution": "Some of these results are doubtful; see the notes after them.", "structure": {"cell": {"a": 8.983, "b": 12.05, "c": 15.443, "alpha": 96.96, "beta": 106.77, "gamma": 108}, "sites": [["K", "2i", 0.0122, 0.2611, 0.317], ["K", "2i", 0.0182, 0.101, 0.6941], ["K", "2i", 0.0698, 0.3923, 0.5897], ["K", "2i", 0.1531, 0.5812, 0.9757], ["K", "2i", 0.1701, 0.0747, 0.1562], ["K", "2i", 0.2157, 0.5809, 0.257], ["K", "2i", 0.3061, 0.8743, 0.9796], ["K", "2i", 0.3323, 0.7443, 0.6179], ["K", "2i", 0.3847, 0.3994, 0.8519], ["K", "2i", 0.3994, 0.8793, 0.4155], ["K", "2i", 0.4198, 0.0698, 0.7543], ["K", "2i", 0.4643, 0.4178, 0.3086], ["Al", "2i", 0.0867, 0.2318, 0.9468], ["Al", "2i", 0.1683, 0.1109, 0.5098], ["Al", "2i", 0.4173, 0.3559, 0.5088], ["Al", "2i", 0.4287, 0.2815, 0.0771], ["As", "2i", 0.1337, 0.9061, 0.54], ["As", "2i", 0.172, 0.7942, 0.1586], ["As", "2i", 0.2269, 0.373, 0.0948], ["As", "2i", 0.2775, 0.1284, 0.9315], ["As", "2i", 0.2852, 0.5112, 0.4614], ["As", "2i", 0.3023, 0.6635, 0.8147], ["As", "2i", 0.3071, 0.1582, 0.3916], ["As", "2i", 0.3661, 0.2797, 0.646]], "relaxed_in": "r²SCAN+rVV10", "starting_structure": "a measured one from the Crystallography Open Database"}, "values": {"gap_slope_with_pressure_meV_per_GPa": 45.7, "gap_slope_with_log_volume_eV": -0.88, "least_direct_gap_slope_with_log_volume_eV": -0.88, "hydrostatic_bulk_modulus_GPa": 19.3}, "ground_state": {"method": "r²SCAN+rVV10", "program": "dft", "energy_above_hull_meV_per_atom": 0, "band_gap_eV": 0.83, "magnetic_order": "none"}, "notes_on_the_results": {"notes": ["With 2% less and more volume (steps of 0.02 in ln V), and the shape and atoms relaxed, the pressure changes by +0.40 and −0.38 GPa, which is a bulk modulus of 19.3 GPa. Each 1% of volume changes a by 0.45%, b by 0.30% and c by 0.22%, and the angles too.", "The r²SCAN+rVV10 gap changes by +16 meV when squeezed and by −19 meV when stretched, so dE/d ln V is −0.88 eV and dE/dP is 45.7 meV per GPa.", "The gap stays direct, so the least direct gap has nearly the same slope.", "A slope of under 1 eV in the volume is within the method's error, so even its sign is unsure.", "The remaining notes are on the crystal's structure and ground state.", "At its size, the gap in r²SCAN+rVV10 is typically 20 to 40% too narrow, by our tests, and can be under half the real one."]}, "run_times": {"this_property": ["r²SCAN+rVV10 relaxation in a fixed cell, 11 runs (48 atoms, 30 k-points): from 1.8 min (3 steps) to 5.5 min (5 steps) on 16 vCPUs (Intel Xeon), summing to 34 min.", "r²SCAN+rVV10 single point with band energies, 3 runs (48 atoms, 18 k-points, bands at 40 k-points): 73 to 97 s each on 16 vCPUs (Intel Xeon), summing to 4.3 min.", "Together these used 10 vCPU-hours."]}}